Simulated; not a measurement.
{"formula": "Cu2MgV2O8", "space_group": "P2_1/c", "property": "surface energy and band edges", "of": {"face": "(0 0 1)", "termination": "O, with Mg at 0.23 Å beneath it as cut"}, "method": {"name": "r²SCAN on a slab, with HSE06 for the band edges that are marked so", "program": "dft", "known_error": "Magnets with a gap are untested, and on ten faces of other crystals ionisation energies were on average 0.8 eV too low in r²SCAN and 0.4 eV off in HSE06, and up to 1.7 and 1.1 too low."}, "notes": ["The slab was started in the crystal's magnetic order, and no other was tried at the face.", "The moments are sizes, for each element's outermost atoms, however deep those lie. Each is within a sphere whose radius is about 0.4 of its atom's shortest bond, so a change in that bond at the face changes the value by that alone.", "The cut breaks 7.6 Mg–O (2.06 to 2.22 Å) and 3.8 Cu–O (2.05 Å) bonds per nm², besides 3.8 Cu–O (2.67 Å) contacts, for the two new faces together.", "The slab's atoms weren't shaken in DFT, so any distortion that orders the orbitals at the face may have been missed. In our tests with a U on six faces whose ions have a choice of orbitals, shaking lowered two surface energies, by 12 and 23%.", "The slab is bare and stoichiometric. A learned potential (PET-OMat) chose its cut and starting positions, from which r²SCAN relaxed it, with its middle held. A reconstruction may have been missed.", "The remaining notes are on the crystal's structure and ground state.", "r²SCAN can choose the wrong magnetic order, or give one to a crystal that really has none."], "caution": "Some of these results are doubtful; see the notes after them.", "values": {"surface_energy_J_per_m2": 0.53, "ionisation_energy_eV": 6.56, "electron_affinity_eV": 5.32, "ionisation_energy_hse06_eV": 7.71, "electron_affinity_hse06_eV": 4.31, "gap_at_face_eV": 1.24, "tensile_surface_stress_averaged_over_directions_N_per_m": -0.1, "outer_atoms_move_out_from_slab_middle_A": {"O": -0.15}, "moment_within_spheres_of_topmost_atoms_μB": {"Cu": 0.62}, "their_moment_within_spheres_in_the_crystal_μB": {"Cu": 0.65}}, "structure": {"cell": {"a": 6.433, "b": 8.231, "c": 11.61, "beta": 90.19}, "sites": [["Cu", "4e", 0.1234, 0.0573, 0.3733], ["Cu", "4e", 0.2636, 0.686, 0.3729], ["Mg", "4e", 0.3874, 0.1622, 0.9506], ["V", "4e", 0.1085, 0.5862, 0.633], ["V", "4e", 0.396, 0.0392, 0.6543], ["O", "4e", 0.0081, 0.0991, 0.1404], ["O", "4e", 0.0787, 0.2171, 0.915], ["O", "4e", 0.1623, 0.5121, 0.0972], ["O", "4e", 0.1862, 0.6316, 0.774], ["O", "4e", 0.3095, 0.5757, 0.5295], ["O", "4e", 0.3767, 0.0382, 0.7986], ["O", "4e", 0.4166, 0.1051, 0.3844], ["O", "4e", 0.4629, 0.2324, 0.6057]], "relaxed_in": "r²SCAN", "starting_structure": "a measured one from the Crystallography Open Database", "slab": {"atoms": 208, "thickness_A": 23.2, "surface_cell": {"a": 8.23, "b": 12.87, "gamma": 90.0}}}, "ground_state": {"method": "r²SCAN", "program": "dft", "energy_above_hull_meV_per_atom": 2, "magnetic_order": "antiferromagnetic"}, "notes_on_the_results": {"notes": ["The surface stress isn't converged with thickness: a thinner slab gives 0.2 N/m.", "The remaining notes are on the crystal's structure and ground state.", "Learned potentials relaxed some other structures of this formula and put them higher, and DFT didn't calculate them, so one may still be lower.", "Without a U, the gap in r²SCAN of a compound with moments on an open d shell can be several times too narrow."]}, "run_times": {"this_property": ["The learned potential PET-OMat, first guess at the structure, which DFT may not use (104 atoms): 13 s on 4 vCPUs (Intel Xeon).", "The learned potential PET-OMat, screening and relaxations of candidate slabs, 4 runs: from 8 s (at most 96 atoms) to 4.1 min (at most 200 atoms, 2 faces) on 16 vCPUs, summing to 7.6 min.", "r²SCAN relaxation in a fixed cell, 4 runs (spin-polarised, cell with vacuum): from 3.0 min (104 atoms, 4 k-points, 6 steps) to 12 min (104 atoms, 20 k-points, 5 steps) on 16 vCPUs (Intel Xeon), summing to 27 min.", "r²SCAN relaxation in a fixed cell (208 atoms, 20 k-points, spin-polarised, cell with vacuum, 6 steps): 17 min on 32 vCPUs (Intel Xeon).", "r²SCAN single point, 9 runs (spin-polarised): from 52 s (104 atoms, 18 k-points) to 13 min (104 atoms, 35 k-points, cell with vacuum) on 16 vCPUs (Intel Xeon), summing to 49 min.", "r²SCAN single point, 2 runs (208 atoms, 35 k-points, spin-polarised, cell with vacuum): 18 to 45 min each on 32 vCPUs (Intel Xeon).", "r²SCAN single point with band energies, 3 runs (spin-polarised): from 34 s (104 atoms, 4 k-points, bands at 1 k-point) to 18 min (208 atoms, 6 k-points, bands at 17 k-points, cell with vacuum) on 16 vCPUs (Intel Xeon), summing to 20 min.", "r²SCAN single point with band energies (208 atoms, 35 k-points, bands at 17 k-points, spin-polarised, cell with vacuum): 24 min on 32 vCPUs (Intel Xeon).", "HSE06 single point with band energies (104 atoms, 4 k-points, bands at 3 k-points, spin-polarised): 3.3 min on 32 vCPUs (Intel Xeon).", "HSE06 single point (104 atoms, 2 k-points, spin-polarised, cell with vacuum): 5.8 min on 16 vCPUs (Intel Xeon).", "HSE06 single point (104 atoms, 6 k-points, spin-polarised, cell with vacuum): 37 min on 32 vCPUs (Intel Xeon).", "Together these used 107 vCPU-hours.", "These runs were for 3 cuts of its faces together."]}}